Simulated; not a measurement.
{"formula": "Sc2MgGa3", "space_group": "Fmmm", "property": "orbital make-up of the electronic states", "method": {"name": "r²SCAN, with Löwdin's projections of the states", "program": "our DFT code", "known_error": "In our tests on 61 crystals, our DFT code and VASP agreed within 0.05 eV on a centre and 1 point on a share nine times in ten, but another choice of orbitals often changes a share by 10 to 60% of itself, and typically moves a centre by 0.1 eV, or by 0.3 for an early metal's d and 0.7 for a metal's p."}, "notes": ["Our DFT code projects the states on free atoms' orbitals, made orthogonal by Löwdin's method, and our own script averages over energy, so counts and shares are approximate.", "A shell's centre is the mean energy of the middle 80% of its filled states, over all its element's atoms, and its marks are the means around their 10% and 90% points. Its count includes its share of the bonds, so a formally empty shell has one too.", "Energies are from the Fermi level, and states are counted down to −17 eV. A shell may have gaps between its marks, so its centre is a mean and needn't be a level. Weight in a distant band can pull a mark far out, and the centre too.", "Densities of states are of both spins, and are converged to about 5%, except beside narrow peaks and in dips. Those at the Fermi level are averaged over about 0.1 eV, so beside a steep edge they take in its tail.", "The rest of the states lies in shells that aren't named, such as most elements' outer s, or in no orbital, as between the atoms. Most metals' empty p shells aren't projected on, so their neighbours' counts and shares take in part of that weight.", "The d shell of Sc is wide enough to take in part of the neighbours' states, so its weight in the filled states and at the Fermi level can be too high."], "values": {"filled_shells": {"Sc 3d": {"electrons_per_atom": 2.0, "centre_eV": -1.55, "lower_mark_eV": -5.3, "upper_mark_eV": -0.2}, "Ga 4s": {"electrons_per_atom": 1.1, "centre_eV": -6.84, "lower_mark_eV": -9.2, "upper_mark_eV": -3.0}, "Ga 4p": {"electrons_per_atom": 2.6, "centre_eV": -2.92, "lower_mark_eV": -7.0, "upper_mark_eV": -0.8}}, "states_at_the_fermi_level_per_eV_per_atom": 0.46, "mean_states_per_eV_per_atom_in_ranges_from_the_fermi_level": {"−1.5 to 0 eV": 0.48, "−0.3 to 0 eV": 0.59, "0 to 0.3 eV": 0.34, "0 to 1.5 eV": 0.43}, "shares_at_the_fermi_level_percent": {"Sc 3d": 65, "Ga 4p": 24, "Ga 4s": 2, "the rest": 8}, "states_at_the_fermi_level_per_eV_per_atom_of_its_element": {"Sc 3d": 0.89, "Ga 4s": 0.022, "Ga 4p": 0.22}}, "structure": {"cell": {"a": 6.484, "b": 8.9, "c": 15.354}, "sites": [["Sc", "8f", 0.25, 0.25, 0.25], ["Sc", "8g", 0.2459, 0, 0], ["Mg", "8i", 0, 0, 0.3328], ["Ga", "8i", 0, 0, 0.164], ["Ga", "16m", 0, 0.2461, 0.0822]], "relaxed_in": "r²SCAN", "starting_structure": "a calculated one from the Alexandria database"}, "ground_state": {"method": "r²SCAN", "program": "our DFT code", "energy_above_hull_meV_per_atom": 52, "magnetic_order": "none"}, "notes_on_the_results": {"notes": ["Within 1.5 eV of the Fermi level the density of states, per eV and atom and averaged over about 0.1 eV, is highest (0.90) at the upper end of that range. Within 1.5 eV of the Fermi level it is lowest (0.30) at +0.25 eV."]}, "run_times": {"this_property": ["Our DFT code, r²SCAN single point with density of states (12 atoms, 7×7×7 k-mesh, 13×13×13 k-mesh for the density of states): 30 s on 16 vCPUs (AMD EPYC)."]}}